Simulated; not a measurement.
{"formula": "Ba2CaTeO6", "space_group": "Fm-3m", "property": "point defect", "of": {"defect": "Sb on Te's site"}, "method": {"name": "HSE06 supercell at one k-point, with the atoms held where r²SCAN left them after a search in PBEsol, and corrected for its size", "program": "VASP 6.6.1, with our DFT code for the band gap and the permittivities, and pydefect 0.10.1 for the correction", "known_error": "Only two deep acceptors' levels were checked, which were 0.06 and 0.13 eV deeper than measured; it binds localised holes less deeply than our study in r²SCAN, by up to 2 eV in the widest gaps."}, "notes": ["Charges from +1 to −1 were calculated, in a supercell of 60 atoms whose images lie 10.3 Å apart. There, at one mean-value k-point, away from Γ, VASP relaxed nine defect structures with PBEsol, and then, with r²SCAN, the best at each charge that the defect held. A relaxation stops, often at its first step in the second functional, once it is predicted to gain under 4 meV more in the first or 8 meV in the second, and that gain is counted. One that runs out of steps may have up to 50 meV left. The size correction (after Kumagai and Oba) uses a static permittivity of 17.1.", "VASP then ran HSE06 on four of the defect's structures and on the perfect cell, with the atoms held. Those are the states that were stable in r²SCAN or might become so, and the hybrid hasn't tested any other charge. The valence-band top is the perfect cell's highest level, moved by r²SCAN's step from its k-point to the true top, and the gap of 5.2 eV is HSE06's by our DFT code. These values leave out spin–orbit coupling, which hardly changes the ground state's gap.", "This Sb has no valence electron left to give once the defect's charge is −1, so at +1 the further holes are on the host's atoms. Only the nearest neighbours are listed, so longer bonds may be left out.", "The remaining notes are on the crystal's structure and ground state.", "The gap in r²SCAN is typically 20 to 30% too narrow, by our tests."], "caution": "Some of these results are doubtful; see the notes after them.", "structure": {"cell": {"a": 8.409}, "sites": [["Ba", "8c", 0.25, 0.25, 0.25], ["Ca", "4a", 0, 0, 0], ["Te", "4b", 0.5, 0.5, 0.5], ["O", "24e", 0.2705, 0, 0]], "relaxed_in": "r²SCAN", "starting_structure": "a calculated one from the Materials Project"}, "values": {"host_band_gap_eV": 5.22, "stable_charges": [1, 0, -1], "transition_levels": [{"charges": "+1/0", "above_valence_band_eV": 0.63, "below_conduction_band_eV": 4.59}, {"charges": "0/-1", "above_valence_band_eV": 0.68, "below_conduction_band_eV": 4.54}]}, "ground_state": {"method": "r²SCAN", "program": "our DFT code", "energy_above_hull_meV_per_atom": 0, "magnetic_order": "none"}, "notes_on_the_results": {"notes": ["As the Fermi level rises through the gap, the defect's charge goes from +1 to 0, then −1. (+1/0) lies 0.63 eV above the valence-band top and 4.59 eV below the conduction-band bottom. (0/−1) lies 0.68 eV above the valence-band top and 4.54 eV below the conduction-band bottom.", "Counting from the valence-band top, the study from r²SCAN's energies, in the same gap, has (+1/0) unsettled at 0.02 eV; (0/−1) at 1.09 eV. That study's energy at a charge of 0 isn't plain r²SCAN's, whose self-interaction tends to spread a carrier. The trapped hole's energy is taken from its orbital, as calculated in the same structure without that carrier.", "At a charge of −1, it has 6 O at 1.98 Å, where Te had 6 O at 1.93 Å. At a charge of 0, with one unpaired electron and 89% of the atoms' spin on two O, it has 6 O at 1.95 to 2.01 Å, where Te had 6 O at 1.93 Å. At a charge of +1, it has 6 O at 1.91 to 2.10 Å, where Te had 6 O at 1.93 Å, and 2 O atoms have moved 0.7 Å off their sites, and two O have formed a bond of 1.52 Å.", "With self-interaction taken out, the study in r²SCAN traps a hole 1.09 eV from the valence-band top, at a charge of 0. Methods can differ by half an eV or more on such a carrier, even on one structure.", "The charge 0 is stable by only 0.03 eV, which is within this method's error, so it may not be stable at all. In the study in r²SCAN, the last hole at a charge of +1 is bound hardly more deeply, if at all, than one that traps itself in the perfect crystal, which gains 0.47 eV with its self-interaction avoided. So it may belong or pass to the host, and that charge may not be stable. HSE06 often makes so wide a gap too narrow, by a few tenths of an eV or, in the widest, by over 2 eV, so levels may lie further from one edge or both than is given, and one just inside the true gap may be missed."]}, "run_times": {"this_property": ["Our DFT code, HSE06 single point with band energies (10 atoms, 4×4×4 k-mesh, bands at 1 k-point): 30 s on 16 vCPUs (AMD EPYC).", "Our DFT code, r²SCAN single point with band energies (10 atoms, 5×5×5 k-mesh, bands at 4 k-points): 4 s on 4 vCPUs (AMD EPYC).", "Our DFT code, r²SCAN DFPT Γ-point phonons, permittivity and Born charges with their ground state (10 atoms, 4×4×4 k-mesh, further k-points of its own for the field's response): 63 s on 4 vCPUs (Intel Xeon Platinum 8488C).", "pydefect, finite-size charge corrections, 16 runs: 2 to 3 s each on 4 vCPUs, summing to 33 s.", "Its runs, timed or not, include those on the perfect crystal, and the semilocal search for the defect's structures."]}}